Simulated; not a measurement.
{"formula": "SrAgF6", "space_group": "P-1", "property": "magnetic ground state among collinear orders", "method": {"name": "r²SCAN", "program": "dft", "known_error": "On insulators without a U in our tests, it told rightly whether a magnet has a net moment or is an antiferromagnet in 124 of 135, missed measured ordered moments by 0.4 μB on average, and gave an order to 9 of 22 that really have none. Its competing phases and elements may have used one too. Put on one zero, their energies agreed within 0.13 meV per atom in nine of ten, but about one magnetic run in fifty ended in another state."}, "notes": ["The moments are spins alone, and a site's is that within a sphere whose radius is about 0.4 of its atom's shortest bond.", "A label such as F1 counts that element's sites, in the structure's order."], "caution": "Some of these results are doubtful; see the notes after them.", "structure": {"cell": {"a": 4.518, "b": 6.111, "c": 4.838, "alpha": 101.15, "beta": 82.37, "gamma": 127.31}, "sites": [["Ag", "1a", 0, 0, 0], ["Sr", "1g", 0, 0.5, 0.5], ["F", "2i", 0.1124, 0.7556, 0.0603], ["F", "2i", 0.2889, 1.0472, 0.6554], ["F", "2i", 0.4157, 0.3576, 0.2543]], "relaxed_in": "r²SCAN", "starting_structure": "a calculated one from the Alexandria database"}, "values": {"magnetic_order": "antiferromagnetic", "kind_of_order_is_decided_in_this_method": true, "net_moment_μB_per_formula_unit": 0.0, "site_moments_μB": {"Ag": [0.37, -0.37], "F1": [0.03, -0.03], "F2": [0.03, -0.03], "F3": [0.22, -0.22]}, "list_of_orders": [{"order": "the ground state's order (spins opposed in all of the Ag–Ag pairs at 4.52 Å, all at 4.84 Å and none at 4.93 Å)", "energy_meV_per_magnetic_atom": -8.5}, {"order": "spins opposed in none of the Ag–Ag pairs at 4.52 Å, all at 4.84 Å and none at 4.93 Å", "energy_meV_per_magnetic_atom": -8.5}, {"order": "spins opposed in none of the Ag–Ag pairs at 4.52 Å, none at 4.84 Å and all at 4.93 Å", "energy_meV_per_magnetic_atom": -8.4}, {"order": "spins opposed in all of the Ag–Ag pairs at 4.52 Å, none at 4.84 Å and all at 4.93 Å", "energy_meV_per_magnetic_atom": -8.3}, {"order": "parallel spins", "energy_meV_per_magnetic_atom": 0}]}, "ground_state": {"method": "r²SCAN", "program": "dft", "energy_above_hull_meV_per_atom": 0}, "notes_on_the_results": {"notes": ["By their coarse meshes of k-points, the list's energies can be several meV off.", "The crystal's relaxation moved far from the starting structure.", "Spins are opposed in all of the Ag–Ag pairs at 4.52 Å and in all at 4.84 Å. The spins form alternating (1 −1 1) layers, 3.5 Å apart.", "This is the lowest state found from 13 collinear starts. The list's distances and energies, per Ag, are from rougher runs with fewer k-points, on the structure relaxed from parallel spins. With the full k-points, and relaxed only where that promised a gain, this state lies 8.5 meV per Ag below parallel spins. Relaxing this order promised next to no gain, so its structure is the one to which the parallel start relaxed. The list leaves out further states, from 0.0 up.", "Without a U, the gap in r²SCAN of a compound with moments on an open d shell can be several times too narrow."]}}